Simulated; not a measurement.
{"formula": "Lu2(CN2)3", "space_group": "R-3c", "property": "infrared spectrum", "method": {"name": "r²SCAN, from the harmonic vibrations at Γ and the Born charges", "program": "dft", "known_error": "In our tests of r²SCAN on 200 measured infrared and Raman lines of 41 crystals, half of the frequencies were within 1.6% and nine in ten within 7%, soft ones worst, but no intensity was compared with a measurement."}, "notes": ["By symmetry, the optical modes are 5A1g + 11Eg, seen in Raman spectra alone; 5A2u + 10Eu, seen in infrared spectra alone; and 5A1u + 6A2g, seen in neither.", "Only a few kinds of bond are examined in naming a mode's motion, so it may also stretch others.", "The lines are at their harmonic, transverse frequencies. Stability away from Γ wasn't calculated. Intensities are areas, averaged over directions and for a mole of the formula as it's written. A relative one has the largest as 100, and is null where symmetry forbids the line. Brackets give the direction of the field that is absorbed. Only the main shares of the kinetic energy are given.", "The remaining notes are on the crystal's structure and ground state.", "The gap in r²SCAN is typically 20 to 30% too narrow, by our tests."], "structure": {"cell": {"a": 6.269, "c": 29.46}, "sites": [["Lu", "12c", 0, 0, 0.1641], ["C", "18e", 0.2965, 0, 0.25], ["N", "36f", 0.0042, 0.4099, 0.9559]], "relaxed_in": "r²SCAN", "starting_structure": "a measured one from the Crystallography Open Database"}, "values": {"infrared_active_lines": 15, "strongest_line_cm-1": 2089, "its_intensity_km_per_mol": 12969, "total_intensity_km_per_mol": 18315, "highest_polar_longitudinal_frequency_cm-1": 2268, "lines": [{"frequency_cm-1": 52, "symmetry": "Eu (⊥ c)", "relative_intensity": 0, "raman_active": false, "kinetic_energy": "Lu 82%, N 18%"}, {"frequency_cm-1": 86, "symmetry": "A2g", "relative_intensity": null, "raman_active": false, "kinetic_energy": "Lu 75%, N 17%"}, {"frequency_cm-1": 91, "symmetry": "A1g", "relative_intensity": null, "raman_active": true, "kinetic_energy": "Lu 92%"}, {"frequency_cm-1": 115, "symmetry": "A2u (∥ c)", "relative_intensity": 0, "raman_active": false, "kinetic_energy": "N 73%, C 24%", "motion": "shifts CN₂ groups"}, {"frequency_cm-1": 125, "symmetry": "Eg", "relative_intensity": null, "raman_active": true, "kinetic_energy": "Lu 48%, N 37%"}, {"frequency_cm-1": 128, "symmetry": "A2g", "relative_intensity": null, "raman_active": false, "kinetic_energy": "N 59%, Lu 22%, C 19%", "motion": "shifts CN₂ groups"}, {"frequency_cm-1": 137, "symmetry": "Eg", "relative_intensity": null, "raman_active": true, "kinetic_energy": "Lu 49%, N 36%"}, {"frequency_cm-1": 161, "symmetry": "A1u", "relative_intensity": null, "raman_active": false, "kinetic_energy": "N 85%", "motion": "turns CN₂ groups"}, {"frequency_cm-1": 164, "symmetry": "Eg", "relative_intensity": null, "raman_active": true, "kinetic_energy": "Lu 78%, N 20%"}, {"frequency_cm-1": 177, "symmetry": "A1g", "relative_intensity": null, "raman_active": true, "kinetic_energy": "N 89%", "motion": "turns CN₂ groups"}, {"frequency_cm-1": 180, "symmetry": "Eg", "relative_intensity": null, "raman_active": true, "kinetic_energy": "N 71%, Lu 21%"}, {"frequency_cm-1": 186, "symmetry": "Eu (⊥ c)", "relative_intensity": 1, "raman_active": false, "kinetic_energy": "N 64%, C 25%", "motion": "shifts CN₂ groups"}, {"frequency_cm-1": 187, "symmetry": "A1u", "relative_intensity": null, "raman_active": false, "kinetic_energy": "Lu 92%"}, {"frequency_cm-1": 219, "symmetry": "Eu (⊥ c)", "relative_intensity": 0, "raman_active": false, "kinetic_energy": "N 79%", "motion": "turns CN₂ groups"}, {"frequency_cm-1": 258, "symmetry": "Eu (⊥ c)", "relative_intensity": 4, "raman_active": false, "kinetic_energy": "N 67%, C 24%", "motion": "shifts CN₂ groups"}, {"frequency_cm-1": 265, "symmetry": "A2u (∥ c)", "relative_intensity": 12, "raman_active": false, "kinetic_energy": "N 58%, Lu 23%, C 19%", "motion": "shifts CN₂ groups"}, {"frequency_cm-1": 317, "symmetry": "Eu (⊥ c)", "relative_intensity": 2, "raman_active": false, "kinetic_energy": "N 69%, C 26%", "motion": "shifts CN₂ groups"}, {"frequency_cm-1": 322, "symmetry": "Eg", "relative_intensity": null, "raman_active": true, "kinetic_energy": "N 70%, C 30%", "motion": "shifts CN₂ groups"}, {"frequency_cm-1": 333, "symmetry": "A1g", "relative_intensity": null, "raman_active": true, "kinetic_energy": "N 67%, C 28%", "motion": "shifts CN₂ groups"}, {"frequency_cm-1": 342, "symmetry": "Eu (⊥ c)", "relative_intensity": 3, "raman_active": false, "kinetic_energy": "N 86%", "motion": "turns CN₂ groups"}, {"frequency_cm-1": 345, "symmetry": "Eg", "relative_intensity": null, "raman_active": true, "kinetic_energy": "N 80%, C 18%", "motion": "shifts CN₂ groups"}, {"frequency_cm-1": 358, "symmetry": "A2g", "relative_intensity": null, "raman_active": false, "kinetic_energy": "N 88%", "motion": "turns CN₂ groups"}, {"frequency_cm-1": 362, "symmetry": "Eg", "relative_intensity": null, "raman_active": true, "kinetic_energy": "N 82%, C 17%", "motion": "stretches Lu–N"}, {"frequency_cm-1": 393, "symmetry": "A2g", "relative_intensity": null, "raman_active": false, "kinetic_energy": "N 69%, C 30%", "motion": "shifts CN₂ groups"}, {"frequency_cm-1": 416, "symmetry": "A1u", "relative_intensity": null, "raman_active": false, "kinetic_energy": "N 62%, C 38%", "motion": "shifts CN₂ groups"}, {"frequency_cm-1": 459, "symmetry": "A2u (∥ c)", "relative_intensity": 0, "raman_active": false, "kinetic_energy": "N 83%, C 17%", "motion": "turns CN₂ groups"}, {"frequency_cm-1": 641, "symmetry": "Eu (⊥ c)", "relative_intensity": 2, "raman_active": false, "kinetic_energy": "C 66%, N 34%", "motion": "bends CN₂ groups"}, {"frequency_cm-1": 641, "symmetry": "Eg", "relative_intensity": null, "raman_active": true, "kinetic_energy": "C 65%, N 35%", "motion": "bends CN₂ groups"}, {"frequency_cm-1": 642, "symmetry": "A2g", "relative_intensity": null, "raman_active": false, "kinetic_energy": "C 64%, N 36%", "motion": "bends CN₂ groups"}, {"frequency_cm-1": 649, "symmetry": "A2u (∥ c)", "relative_intensity": 0, "raman_active": false, "kinetic_energy": "C 59%, N 41%", "motion": "bends CN₂ groups"}, {"frequency_cm-1": 679, "symmetry": "Eu (⊥ c)", "relative_intensity": 2, "raman_active": false, "kinetic_energy": "C 62%, N 38%", "motion": "bends CN₂ groups"}, {"frequency_cm-1": 680, "symmetry": "Eg", "relative_intensity": null, "raman_active": true, "kinetic_energy": "C 61%, N 39%", "motion": "bends CN₂ groups"}, {"frequency_cm-1": 694, "symmetry": "A1g", "relative_intensity": null, "raman_active": true, "kinetic_energy": "C 61%, N 39%", "motion": "bends CN₂ groups"}, {"frequency_cm-1": 706, "symmetry": "A1u", "relative_intensity": null, "raman_active": false, "kinetic_energy": "C 54%, N 46%", "motion": "bends CN₂ groups"}, {"frequency_cm-1": 1357, "symmetry": "Eu (⊥ c)", "relative_intensity": 0, "raman_active": false, "kinetic_energy": "N 100%", "motion": "stretches C–N symmetrically"}, {"frequency_cm-1": 1362, "symmetry": "A1u", "relative_intensity": null, "raman_active": false, "kinetic_energy": "N 100%", "motion": "stretches C–N symmetrically"}, {"frequency_cm-1": 1367, "symmetry": "Eg", "relative_intensity": null, "raman_active": true, "kinetic_energy": "N 100%", "motion": "stretches C–N symmetrically"}, {"frequency_cm-1": 1374, "symmetry": "A1g", "relative_intensity": null, "raman_active": true, "kinetic_energy": "N 100%", "motion": "stretches C–N symmetrically"}, {"frequency_cm-1": 2069, "symmetry": "Eg", "relative_intensity": null, "raman_active": true, "kinetic_energy": "C 71%, N 29%", "motion": "stretches C–N antisymmetrically"}, {"frequency_cm-1": 2073, "symmetry": "Eu (⊥ c)", "relative_intensity": 15, "raman_active": false, "kinetic_energy": "C 72%, N 28%", "motion": "stretches C–N antisymmetrically"}, {"frequency_cm-1": 2089, "symmetry": "A2u (∥ c)", "relative_intensity": 100, "raman_active": false, "kinetic_energy": "C 73%, N 27%", "motion": "stretches C–N antisymmetrically"}, {"frequency_cm-1": 2273, "symmetry": "A2g", "relative_intensity": null, "raman_active": false, "kinetic_energy": "C 69%, N 31%", "motion": "stretches C–N antisymmetrically"}]}, "ground_state": {"method": "r²SCAN", "program": "dft", "energy_above_hull_meV_per_atom": 0, "magnetic_order": "none"}, "notes_on_the_results": {"notes": ["The Born charges, as means over directions and each element's atoms, are 4.11 for Lu, 1.90 for C and −2.32 for N. A line's dipole needn't follow from the mean Born charges, since their principal values run from 3.59 to 5.14 for Lu, from 0.06 to 5.51 for C and from −4.63 to −0.63 for N."]}, "run_times": {"this_property": ["r²SCAN DFPT Γ-point phonons, permittivity and Born charges with their ground state (22 atoms, 32 k-points, further k-points of its own for the field's response): 33 s on 16 vCPUs (AMD EPYC)."]}}